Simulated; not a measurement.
{"what": "Modifying a surface, as before an etch: OH replaced by F, on hydroxylated bixbyite In₂O₃(111), with 3.4 bridging OH per nm²", "coverage": "6 exchanges in the cell, which is 3.4 per nm², or 6 for each (1×1) cell of the unreconstructed face", "series": "The coverage changes, through 1, 2, 4 and 6 in the cell.", "method": "Plane-wave PAW DFT in our DFT code, with a smooth cutoff centred on 570 eV, a Γ-centred 2×2 mesh, a dipole correction, and Gaussian smearing of 0.02 eV, extrapolated to zero. Slabs and gases were relaxed in r²SCAN+rVV10. RPBE, rev-vdW-DF2 and HSE06 are single points on the r²SCAN+rVV10 structures and lattice, and of those only rev-vdW-DF2 has dispersion. The cell keeps the untreated lattice, so a modified layer can be strained. Energies have no zero-point, thermal or spin–orbit terms, and none is a barrier. Each slab's energy had a search for lower electronic states, spin-polarised ones included (a lighter one in HSE06). Each gas is the lowest of a few shapes, in each functional's own lowest spin, which needn't be the measured ground state.", "starting_surface": "In₄₈H₁₂O₇₈, over 177.7 Å². The slab was cut from the bulk crystal, with 3 trilayers, of which the lowest is held. Water was split on it, at places that were sought with the learned potential PET-MAD and ranked in r²SCAN+rVV10. Its back has the same ending, which is held too.", "search": "Basin hopping with short anneals, on the learned potentials PET-MAD-XS and PET-MAD-S (1.6), which have no spin, tried 7,778 structures, with the added atoms on the surface, in its bonds and beneath it. The lowest structures from other starting surfaces and with other added elements were also tried here, first on a learned potential. The surface's own atoms could move, but none was added or lost beyond the exchange, which fixes only the net composition. A structure didn't count if a molecule had come off (but for a hydride that hydrogen bonds hold), if two like added atoms had bonded, if one lay among the held atoms, or if it stood over 6 Å above the starting top. DFT calculated 16 of them and relaxed 14, with PET-MAD-S choosing the optimiser's steps. The lowest in this cell needn't be the real surface's form, nor one that it can reach.", "known_errors": "This surface's values haven't been checked against measurements. On elemental metals, r²SCAN+rVV10 overbound 14 measured adatoms by a mean 12% of their bonds (0.41 eV), and RPBE erred by 5%. Against nine measured enthalpies of reactions among main-group gases, the bare electronic energies were off by a mean 2% (0.16 eV) in r²SCAN+rVV10, 8% in RPBE, 5% in rev-vdW-DF2 and 2% in HSE06. Against four of tungsten's fluorides, which also lack spin–orbit coupling, r²SCAN+rVV10 overbound by a mean 7% (0.9 eV). Removal energies haven't been checked against measurements, and aren't etch rates. They can jump by several eV between coverages, with how well the hole heals. Of about 1,600 whose remaining atoms another calculation also reached, a fifth were over 10% lower with the rest in its lowest known form. RPBE's removal energies can be far below the others'. In one test each on Si, TiN and HfO₂, relaxing the slabs in RPBE at its own volume raised them by 1, 5 and 19% (up to 0.65 eV), which closed under a fifth of that difference. A second search, twice as hard and from another seed, ended over 0.05 eV a cell above or below the first in 3 of 78 plain overlayers, and in 33 of 76 rebuilt layers. Those 33 differed by a median 3% of the mean reaction energy (0.04 eV), and four by over 10%. On the same structures and one k-point, VASP differed from our DFT code by a mean 0.7% in both 173 reaction energies (0.01 eV) and 100 removal energies (0.03 eV).", "lowest_structure_in_r²SCAN+rVV10": "The added atoms lie on the surface, and break none of its back bonds.", "reaction_energies_eV (negative is downhill)": [{"reaction": "OH(surface) + HF(g) → F(surface) + H₂O(g)", "mean_from_the_starting_surface": {"r²SCAN+rVV10": -0.3, "RPBE": -0.37, "rev-vdW-DF2": -0.27, "HSE06": -0.33}, "methods_on_its_sign": "they agree", "mean_from_4_to_6_in_the_cell": {"r²SCAN+rVV10": -0.18, "RPBE": -0.24, "rev-vdW-DF2": -0.13, "HSE06": -0.2}}, {"reaction": "OH(surface) + 1/2 F₂(g) → F(surface) + 1/2 O₂(g) + 1/2 H₂(g)", "mean_from_the_starting_surface": {"r²SCAN+rVV10": -0.63, "RPBE": -0.71, "rev-vdW-DF2": -0.55, "HSE06": -0.62}, "methods_on_its_sign": "they agree"}], "taking_off_an_atom": {"about": "The energy to take one atom of the surface into the gas, alone or with ligands from within 5 Å. PET-MAD-S ranked up to 12 unlike atoms that have enough within that reach, mostly with only their own and the nearest others, and DFT relaxed what the easiest of those left behind. That had no further search, so each value is an upper bound on its reaction's energy in this cell. A lone atom was taken from a modified site. Bonds and moves are net changes, since a like atom can drop into the hole. Only these products were tried.", "from_this_surface": [{"leaves_as": "InF₃(g)", "its_unpaired_electrons_in_r²SCAN+rVV10": 0, "energy_eV": {"r²SCAN+rVV10": 7.75, "RPBE": 5.03, "rev-vdW-DF2": 6.58, "HSE06": 6.4}, "methods_on_the_sign": "they agree", "bonds_cut": {"In–O": 3, "In–F": 6}, "its_ligands": "It had 3 of its 3 ligands already.", "atoms_tried": 4, "largest_move_of_the_rest_Å": 0.19}]}, "the_modified_layer": {"about": "All in r²SCAN+rVV10, as means over each group. For the surface's own atoms, two numbers are the values before and after the modification. Bonds are judged by distance. A back bond joins two of the starting surface's atoms, other than H and terminal groups, and counts as broken once it's 25% longer or another atom has gone into it. ICOHP (more negative for a stronger covalent bond, and not a bond energy) and the bond order ICOBI come from our DFT code's own, still provisional projection, and compare only between bonds of the same elements. Bader's charges are left out where their basins are in doubt. Löwdin's depend on the projection, and show only trends.", "added_atoms": [{"atoms": "3 F, bonded to 2 In", "height_over_those_Å": 1.26, "Bader_charge_e": -0.78, "Löwdin_charge_e": -0.53, "F–In": {"length_Å": 2.236, "range_Å": [2.2, 2.27], "ICOHP_eV": -2.94, "ICOBI": 0.31}}, {"atoms": "3 F, bonded to 3 In", "height_over_those_Å": 1.09, "Bader_charge_e": -0.78, "Löwdin_charge_e": -0.49, "F–In": {"length_Å": 2.317, "range_Å": [2.22, 2.44], "ICOHP_eV": -2.32, "ICOBI": 0.24}}], "lowest_and_highest_added_atom_over_the_starting_top_Å": [-1.32, -1.0], "mean_distance_to_the_nearest_like_added_atom_Å": {"F": 3.43}, "the_surface's_atoms": [{"atoms": "6 In, bonded to 1 F of the added atoms", "rise_Å": -0.01, "Bader_charge_e": [1.95, 1.97], "change_of_Löwdin_charge_e": 0.05, "back_bonds_an_atom": {"before": 6.0, "kept": 5.0, "lost_in_the_exchange": 1.0}, "kept_back_bonds": {"to": "O", "length_Å": [2.2, 2.191], "ICOHP_eV": [-3.45, -3.51], "ICOBI": [0.426, 0.432]}}, {"atoms": "3 In, bonded to 2 F of the added atoms", "rise_Å": -0.02, "Bader_charge_e": [1.97, 2.01], "change_of_Löwdin_charge_e": 0.09, "back_bonds_an_atom": {"before": 6.0, "kept": 4.0, "lost_in_the_exchange": 2.0}, "kept_back_bonds": {"to": "O", "length_Å": [2.171, 2.163], "ICOHP_eV": [-3.66, -3.72], "ICOBI": [0.437, 0.448]}}, {"atoms": "1 In, bonded to 3 F of the added atoms", "rise_Å": -0.04, "Bader_charge_e": [1.97, 2.03], "change_of_Löwdin_charge_e": 0.1, "back_bonds_an_atom": {"before": 6.0, "kept": 3.0, "lost_in_the_exchange": 3.0}, "kept_back_bonds": {"to": "O", "length_Å": [2.12, 2.111], "ICOHP_eV": [-4.17, -4.2], "ICOBI": [0.493, 0.5]}}], "broken_back_bonds_in_the_cell": 0}, "levels_eV": {"about": "The edges are the highest filled and lowest empty levels on the mesh, from the vacuum over the top face. The whole slab's are often states of its untreated back. They are a thin slab's, which may be surface states, and aren't the bulk's ionisation energy or electron affinity.", "edges": {"r²SCAN+rVV10": {"before": {"whole_slab": [-5.77, -4.0]}, "after": {"whole_slab": [-7.27, -5.5]}}, "HSE06": {"before": {"whole_slab": [-6.43, -3.7]}, "after": {"whole_slab": [-7.96, -5.22]}}}, "rise_of_the_vacuum_level_over_the_held_atoms'_potential": {"r²SCAN+rVV10": 1.52, "RPBE": 1.46, "rev-vdW-DF2": 1.5, "HSE06": 1.54}}, "other_structures": {"others_that_r²SCAN+rVV10_relaxed_to_within_0.01_to_0.2_eV_a_cell": 2, "some_with_other_sites_or_bonds (which needn't be the next lowest)": [{"r²SCAN+rVV10_energy_above_this_one_eV_a_cell": 0.09, "added_atoms": "3 F bonded to 2 In; 2 F bonded to 3 In; 1 F bonded to 3 In, with at least one of those over 0.6 Å above it. Broken bonds of the surface's own: 0."}]}, "structure": {"about": "Relaxed in r²SCAN+rVV10, in Cartesian Å, and without its 86 deepest atoms.", "cell": [[14.324, 0.0, 0.0], [-7.162, 12.405, 0.0], [0.0, 0.0, 30.0]], "added": ["F 1.95 11.92 11.64", "F 2.18 4.75 11.64", "F -4.14 8.14 11.64", "F -5.56 11.41 11.33", "F 5.50 11.51 11.33", "F 0.05 1.89 11.33"], "others": ["O 10.89 2.26 11.01", "O 6.92 8.30 11.01", "O 3.67 1.84 11.01", "O 7.06 2.11 10.86", "O 5.46 5.23 10.86", "O 8.96 5.05 10.86", "O -1.77 11.63 10.75", "O 3.79 8.12 10.74", "O -2.02 5.06 10.74", "In 7.28 6.28 10.46", "In 5.24 3.16 10.46", "In 8.96 2.96 10.46", "In 8.74 9.30 10.44", "In 1.90 2.92 10.44", "In 10.84 0.18 10.44", "In 7.33 0.01 10.32", "In 10.64 6.35 10.32", "In 3.50 6.04 10.32", "In 7.16 12.40 10.16", "In -3.66 12.35 10.10", "In -1.71 3.06 10.10", "In 5.36 9.40 10.10", "In -1.76 9.69 9.97", "In 2.11 9.08 9.97", "In -0.35 6.03 9.97", "O 0.38 10.21 9.83", "O 1.49 6.97 9.83", "O -1.87 7.63 9.83", "O 3.62 10.66 9.52", "O -3.89 10.21 9.52", "O 0.25 3.93 9.52", "O 9.13 0.84 9.46", "O 9.03 7.48 9.46", "O 3.33 4.08 9.46", "O 1.66 0.97 9.30", "O 7.16 10.48 9.30", "O 12.65 0.96 9.30", "O 5.59 3.04 8.37", "O 6.99 6.04 8.37", "O 8.89 3.33 8.37"]}, "run_times": ["r²SCAN+rVV10 relaxation of the starting surface in our DFT code, with other functionals' single points (138 atoms): 1,488 s on 16 vCPUs (Intel Xeon).", "r²SCAN+rVV10 relaxations of a gas in our DFT code, with other functionals' single points, 6 runs (2 to 4 atoms): 29 to 1,851 s each on 8 vCPUs (AMD EPYC, Intel Xeon).", "relaxations with the treatment undone, on the learned potential PET-MAD-S (1.6): 167 s on 16 vCPUs (Intel Xeon).", "HSE06 single points in our DFT code, from r²SCAN+rVV10's states, 2 runs (132 to 138 atoms): 56 to 82 s each on one H200.", "basin hopping on the learned potentials PET-MAD-XS and PET-MAD-S (1.6), 2 runs (132 atoms): 2,385 to 2,712 s each on 16 vCPUs (AMD EPYC).", "r²SCAN+rVV10 relaxations of a coverage's candidates in our DFT code, with other functionals' single points (132 atoms): 2,796 s on 16 vCPUs (AMD EPYC).", "relaxations with a learned potential, and not DFT (132 atoms): 2 s on one shared H100.", "r²SCAN+rVV10 relaxations of the surfaces that products leave behind, in our DFT code, with other functionals' single points (128 atoms): 1,260 s on 16 vCPUs (Intel Xeon)."]}